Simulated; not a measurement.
{"formula": "ZnTa2O6", "space_group": "Pbcn", "property": "point defect", "of": {"defect": "interstitial Ta"}, "method": {"name": "r²SCAN supercell at one k-point, searched from several starting structures in PBEsol, corrected for its size, and set against HSE06's band edges", "program": "VASP 6.6.1, with our DFT code for the band edges and the permittivity, and pydefect 0.10.1 for the correction", "known_error": "This sort of defect wasn't checked systematically, but donors' levels deeper than 0.1 eV were 0.4 eV from measured ones on average, and anion vacancies' 0.6 eV; formation energies were 0.5 eV off for Schottky and Frenkel pairs, nearly all in halides, and a like calculation of neutral oxygen vacancies was 0.8 eV off."}, "notes": ["Charges from +5 to −1 were calculated, in a supercell of 144 atoms whose images lie 10.1 Å apart. There, at one mean-value k-point, away from Γ, VASP relaxed 18 defect structures with PBEsol, and then, with r²SCAN, the best at each charge that the defect held. A relaxation stops, often at its first step in the second functional, once it is predicted to gain under 4 meV more in the first or 8 meV in the second, and that gain is counted. One that runs out of steps may have up to 50 meV left. The size correction (after Kumagai and Oba) uses a static permittivity of 27 to 52 by axis.", "The remaining notes are on the crystal's structure and ground state.", "In a wide-gap oxide of Ti, V, Nb, Ta, Mo or W, the gap in r²SCAN is typically 0 to 15% below the measured edge of absorption, by our tests."], "structure": {"cell": {"a": 4.707, "b": 17.119, "c": 5.059}, "sites": [["Zn", "4c", 0, 0.1022, 0.25], ["Ta", "4c", 0, 0.444, 0.25], ["Ta", "4c", 0, 0.7802, 0.25], ["O", "8d", 0.2187, 0.4646, 0.5719], ["O", "8d", 0.2299, 0.1286, 0.5987], ["O", "8d", 0.239, 0.2106, 0.0738]], "relaxed_in": "r²SCAN", "starting_structure": "a measured one from the Crystallography Open Database"}, "values": {"host_band_gap_eV": 4.65, "stable_charges": [5, 3, 2, 1, 0, -1], "further_charges_may_be_stable": true, "transition_levels": [{"charges": "+5/+3", "above_valence_band_eV": 3.58, "below_conduction_band_eV": 1.07}, {"charges": "+3/+2", "above_valence_band_eV": 3.99, "below_conduction_band_eV": 0.66}, {"charges": "+2/+1", "above_valence_band_eV": 4.04, "below_conduction_band_eV": 0.62}, {"charges": "+1/0", "above_valence_band_eV": 4.26, "below_conduction_band_eV": 0.39}, {"charges": "0/-1", "above_valence_band_eV": 4.34, "below_conduction_band_eV": 0.31}], "formation_energy_with_fermi_level_at_valence_band_top_eV": {"+5": -14.45, "+4": -10.79, "+3": -7.28, "+2": -3.29, "+1": 0.75, "0": 5.0, "-1": 9.34}, "formation_energy_with_fermi_level_in_mid_gap_eV": -2.82, "growth_for_these_energies": {"favours_the_defect": "most", "chemical_potentials_from_elements_at_0_K_eV": {"Ta": -2.04}, "in_equilibrium_with": ["elemental Zn", "solid Ta₂O₅ (structure by analogy)"]}, "opposite_growth": {"chemical_potentials_from_elements_at_0_K_eV": {"Ta": -8.18}, "in_equilibrium_with": ["O₂ gas at 1000 K and 1 bar", "solid Zn₃Ta₂O₈ from the Materials Project"], "adds_to_formation_energy_eV": 6.14}, "unpaired_electrons": {"+5": 0, "+3": 0, "+2": 1, "+1": null, "0": 1, "-1": 0}, "capture_of_a_carrier": {"charge_before": 3, "captures": "hole", "zero_phonon_line_eV": 3.51, "relaxation_energy_eV": 0.76, "mean_phonon_energy_meV": 76, "huang_rhys_factor": 10.0, "classical_barrier_to_nonradiative_capture_eV": 2.48, "emission_peak_if_radiative_eV": 2.75, "emission_width_at_300_K_eV": 0.6}}, "ground_state": {"method": "r²SCAN", "program": "our DFT code", "energy_above_hull_meV_per_atom": 0, "magnetic_order": "none"}, "notes_on_the_results": {"notes": ["Aligned by the mean electrostatic potential, HSE06's valence-band top lies 0.80 eV below r²SCAN's, and its conduction-band bottom 0.35 eV above r²SCAN's, whose gap is 3.50 eV with the supercell's settings. These values leave out spin–orbit coupling, which narrows the ground state's gap by 0.09 eV. Unless it is said below, a deep level stays put while those edges move, so its depth changes by that edge's shift.", "The level (+5/+3) takes more than one electron at once, but there the charge +4 lies 0.07 eV higher, so near that a negative U isn't shown.", "At a charge of +3, it has 6 O at 2.00 to 2.09 Å. At a charge of +2, with one unpaired electron and 63% of the atoms' spin on two Ta, it has 6 O at 2.02 to 2.12 Å. At a charge of +1, it has 6 O at 2.01 to 2.15 Å. At a charge of +5, it has 6 O at 1.95 to 2.00 Å. At a charge of 0, with one unpaired electron and 49% of the atoms' spin on three Ta, it has 6 O at 2.03 to 2.16 Å.", "From its element at 0 K, whatever else that would form, it costs 2.04 eV less.", "At a charge of +3 the defect can capture a hole from the valence-band top, which frees 3.51 eV. The atoms then move, by 2.0 amu^½ Å in mass-weighted distance, and give 0.76 eV to phonons, so the emission peaks at 2.75 eV. Of that relaxation, 0.26 eV is the correction for the cell's size, mostly for the ions' polarisation beyond it. The motion and its forces are only those within the cell. By the forces that set off that motion, the phonons' mean energy is 76 meV, and so the Huang–Rhys factor is 10.0. That makes the band 0.57 eV wide at half its height in the cold, and 0.60 eV at 300 K. The two states' parabolas cross 2.5 eV up, which is the classical barrier to capture without light. Any error in HSE06's gap passes into these energies. This capture is at the level (+4/+3), 3.51 eV above the valence-band top and 1.14 eV below the conduction-band bottom. That isn't among the levels above, since the state at a charge of +4 misses being stable by 0.07 eV where it comes nearest. In that state, with one unpaired electron and 74% of the atoms' spin on two Ta, it has 6 O at 1.99 to 2.04 Å. Stiff modes rule the phonons' mean energy, so the Huang–Rhys factor is a lower bound. The hole is taken from its band's edge, though by this method it first traps itself in this crystal, by 0.67 eV, which would lower the zero-phonon line by as much. In our tests in GaN, this method's emission peaks were 0.15 to 0.9 eV too low.", "Where Ta has a partly filled d or f shell, its levels are less sure, since r²SCAN misplaces such a shell. The spin isn't settled, since with two unpaired electrons the charge of +1 lies only about 0.06 eV higher than with none. At a charge of +5 the correction for the cell's size is 1.0 eV. It takes the charge as a point, and hasn't been tested here at so high a charge, so what rests on that state is less sure than usual.", "O₂ is taken as no richer than at 1000 K and 1 bar, and all else is at 0 K. With the Fermi level less than 2.89 eV above the valence-band top its energy is below zero, so it would form until it had pushed the Fermi level back.", "The level (0/−1) lies inside r²SCAN's own conduction band, and would leave the gap if it moved with that edge to HSE06's. By this method, the last electron at a charge of −1 is bound hardly more deeply, if at all, than one that traps itself in the perfect crystal, which gains perhaps 0.28 eV with its self-interaction avoided. So it may belong or pass to the host, and that charge may not be stable. The charges +2, +1 and 0 are stable by 0.11 eV at most, which is within this method's error, so they may not all be stable. Its structure at a charge of −1 isn't described here, and may differ by bonds that are broken or made. Each charge's spin was chosen at a k-point that splits degenerate levels, and in PBEsol unless another came close there, so a higher one may be the true one. Only its likeliest places were calculated, so a lower one may have been missed. Only the nearest neighbours are listed, so longer bonds may be left out. In such a compound of Ta, HSE06's gap may be too wide as well as too narrow, and the levels' depths err with it. The edges' error also passes into the formation energies of charged states, and of those with a shallow or localised carrier."]}, "run_times": {"this_property": ["Our DFT code, r²SCAN single point (36 atoms, 24 k-points): 17 s on 4 vCPUs (AMD EPYC).", "Our DFT code, HSE06 single point with band energies (36 atoms, 18 k-points, bands at 5 k-points): 3.6 min on 16 vCPUs (AMD EPYC).", "Our DFT code, r²SCAN single point with band energies (36 atoms, 50 k-points, bands at 4 k-points): 11 s on 16 vCPUs (AMD EPYC).", "Our DFT code, r²SCAN DFPT Γ-point phonons, permittivity and Born charges with their ground state (36 atoms, 24 k-points, further k-points of its own for the field's response): 2.3 min on 16 vCPUs (AMD EPYC).", "pydefect, finite-size charge corrections, 27 runs: 2 to 5 s each on 4 vCPUs (AMD EPYC), summing to 87 s.", "Its runs, timed or not, include those on the perfect crystal, and any on an element, but not those behind its hull of competing phases."]}}